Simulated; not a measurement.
{"formula": "CeHg2In3Cl6", "space_group": "C2/m", "property": "Bader charges", "method": {"name": "r²SCAN+U (U = 1 eV on Ce), with Bader's analysis of the density", "program": "our DFT code", "known_error": "In our tests on over 100 crystals, our DFT code's and VASP's mean charges of an element differed by 0.01 e in the median, and by about 0.3 e at most, in perchlorates, where our DFT code's match a calculation with all the electrons."}, "notes": ["Sites are numbered by element in the order of the structure's list, and are given only where an element's atoms differ by 0.05 e or more.", "A Bader charge is not an oxidation state: in a salt it's usually smaller, and in an alloy it also counts how the atoms share the space.", "Our own script averages the atoms' charges, and gives any maximum of the density on a bond between two like atoms of a non-metal or metalloid to those atoms.", "Electrons between the atoms, as in an electride, count as an atom's unless the density has a maximum there.", "The values leave out spin–orbit coupling.", "The remaining notes are on the crystal's structure and ground state.", "The ground state's two gaps alone don't show whether spin–orbit coupling has inverted the bands.", "r²SCAN+U can choose the wrong magnetic order, or give one to a crystal that really has none."], "caution": "The crystal's structure or ground state is in some doubt; see the notes after the results.", "values": {"mean_charges_e": {"Ce": 2.09, "Hg": -0.07, "In": 0.82, "Cl": -0.73}, "charges_of_unlike_sites_e": {"In1": 0.88, "In2": 0.79}, "mean_basin_volumes_Å3": {"Ce": 20.3, "Hg": 37.5, "In": 25.8, "Cl": 34.6}}, "structure": {"cell": {"a": 15.646, "b": 7.92, "c": 6.414, "beta": 88.33}, "sites": [["Ce", "2a", 0, 0, 0], ["Hg", "4i", 0.3538, 0, 0.7645], ["In", "2d", 0, 0.5, 0.5], ["In", "4e", 0.25, 0.25, 0], ["Cl", "4i", 0.1419, 0, 0.2493], ["Cl", "8j", 0.0849, 0.25, 0.7711]], "relaxed_in": "r²SCAN+U (U = 1 eV on Ce)", "starting_structure": "a calculated one from the Alexandria database"}, "ground_state": {"method": "r²SCAN+U", "program": "our DFT code", "energy_above_hull_meV_per_atom": 71, "magnetic_order": "ferromagnetic", "kind_of_order_is_decided_in_this_method": false}, "notes_on_the_results": {"notes": ["The basins leave out 4% of the cell, where the density is under 0.001 electrons per bohr³.", "The remaining notes are on the crystal's structure and ground state.", "The magnetic order is undecided, since the lowest states are too close to rank with confidence.", "The crystal comes out as a metal with its U, which suits insulators: a U favours moments, and an order of charges or orbitals that would open a gap can be missed."]}, "run_times": {"this_property": ["Our DFT code, r²SCAN+U single point with Bader charges (12 atoms, 384 k-points, spin-polarised): 3.5 min on 16 vCPUs (Intel Xeon)."]}}